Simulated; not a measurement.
{"formula": "Ca(OH)Cl", "space_group": "P3m1", "property": "relaxed structure and formation energy", "method": {"name": "r²SCAN+rVV10", "program": "dft", "known_error": "On layered crystals in our tests, it missed measured formation enthalpies by 0.08 eV per atom and volumes by 1.9% on average. Its competing phases and elements may have used any of our builds. Put on one zero, their energies agreed within 0.13 meV per atom in nine of ten, but about one magnetic run in fifty ended in another state."}, "notes": ["A learned potential took the relaxation's first steps, and DFT finished it. No distortion of lower symmetry was looked for, except any that an order of spins or orbitals brings, so the crystal may be unstable against one.", "The hull is built from a list of measured and predicted phases of these elements, in the same method. Most of those were relaxed by a learned potential and then loosely by DFT, which in a few left the potential's cell as it was.", "The formation energy leaves out zero-point energy, which matters with so much hydrogen.", "The formation energy is relative to fcc Ca, O₂ molecules, H₂ molecules and Cl₂ molecules.", "The gap in r²SCAN+rVV10 is typically 20 to 30% too narrow, by our tests."], "structure": {"cell": {"a": 3.79, "c": 5.103}, "sites": [["Ca", "1a", 0, 0, 0], ["O", "1b", "1/3", "2/3", 0.1501], ["H", "1b", "1/3", "2/3", 0.3398], ["Cl", "1c", "2/3", "1/3", 0.6538]], "relaxed_in": "r²SCAN+rVV10", "before_relaxation": {"source": "a calculated one from the Alexandria database", "space_group": "P3m1", "cell": {"a": 3.823, "c": 5.376}, "sites": [["Ca", "1a", 0, 0, 0], ["O", "1b", "1/3", "2/3", 0.1526], ["H", "1b", "1/3", "2/3", 0.3345], ["Cl", "1c", "2/3", "1/3", 0.6725]]}}, "values": {"formation_energy_eV_per_atom": -2.377, "energy_above_hull_meV_per_atom": 24, "cohesive_energy_eV_per_atom": 4.55, "band_gap_eV": 5.9, "gap_is_direct": true, "least_direct_gap_eV": 5.9, "density_g_per_cm3": 2.42, "volume_Å3_per_atom": 15.87, "magnetic_order": "none", "dimensions_of_bonding": 2, "is_polar": true, "nearest_neighbours_Å": {"O–H": 0.97, "Ca–O": 2.32, "H–Cl": 2.71}, "neighbours": {"Ca": "3 O at 2.32 Å and 3 Cl at 2.81 Å [CaO₃Cl₃ octahedron, angles 81 to 110°]", "O": "1 H at 0.97 Å and 3 Ca at 2.32 Å", "H": "1 O at 0.97 Å, facing 3 Cl at 2.71 Å (O–H···Cl 126°)", "Cl": "3 H at 2.71 Å (bonded to other atoms) and 3 Ca at 2.81 Å"}, "shortest_distances_of_other_pairs_Å": {"Ca–Ca": 3.79}, "lowest_mixture_of_other_formulas": [{"formula": "Ca(OH)2", "space_group": "P-3m1", "share_of_atoms": 0.446, "formation_energy_eV_per_atom": -2.052, "structure_is_from": "the Materials Project"}, {"formula": "Ca4OCl6", "space_group": "P6_3mc", "share_of_atoms": 0.393, "formation_energy_eV_per_atom": -2.926, "structure_is_from": "the Materials Project"}, {"formula": "CaCl2·2H2O", "space_group": "C2/c", "share_of_atoms": 0.161, "formation_energy_eV_per_atom": -1.683, "structure_is_by_analogy": true}], "energy_above_that_mixture_meV_per_atom": -41}, "notes_on_the_results": {"notes": ["Through its 3 O and 3 Cl, Ca shares edges with 6 Ca.", "The strongest bonds, judged by their lengths, form layers, and the shortest contact between those is H–Cl at 2.71 Å. Between atoms other than H it is O–Cl at 3.38 Å.", "The crystal lies 24 meV per atom above another structure of this formula, one from the Materials Project in space group P6_3mc. That structure has a formation energy of −2.401 eV per atom and 15.6 Å³ per atom, and is listed with 8 atoms in its primitive cell. On its own mesh of k-points, that structure's gap is 6.1 eV in r²SCAN+rVV10. The Materials Project or the COD lists a sample in that space group.", "The CaCl₂·2H₂O in the mixture lies 18 meV per atom below a measured form, which is in space group Pbcn (COD 1001835).", "No moments survive from a start with parallel spins.", "The band gap is direct, at Γ."]}, "run_times": {"relaxation_and_ground_state": ["The learned potential PET-MAD, first guess at the structure, which DFT may not use (4 atoms): 9 s on 4 vCPUs (AMD EPYC).", "r²SCAN+rVV10 single point (4 atoms, 144 k-points, spin-polarised): 6 s on 4 vCPUs (Intel Xeon).", "r²SCAN+rVV10 relaxation, 2 runs (4 atoms): 10 s (800 k-points, 2 steps) and 11 s (144 k-points, 7 steps) on 4 vCPUs (Intel Xeon).", "r²SCAN+rVV10 single point with band energies, 2 runs (4 atoms, 144 k-points): 6 s (bands at 3 k-points) and 9 s (bands at 117 k-points) on 4 vCPUs (Intel Xeon).", "Together these used 3.4 vCPU-minutes."]}}